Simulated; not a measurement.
{"formula": "CrFe3Al2", "space_group": "Cmmm", "property": "surface energy and work function", "of": {"face": "(0 2 1)", "terminations": ["Fe, with Al at 0.26 Å beneath it as cut", "Al, with Fe at 0.45 Å beneath it as cut"]}, "method": {"name": "r²SCAN on a slab", "program": "dft", "known_error": "In our r²SCAN tests on four faces of Fe and Ni, work functions were 0.25 to 1.0 eV too low, and Fe's mean surface energy matched measurement; other magnets' are untested."}, "notes": ["The surface stress is rough: in our test on one face of a metal, it went from 0.8 to 1.9 N/m with the mesh and the thickness.", "The moments are sizes, for each element's outermost atoms, however deep those lie. Each is within a sphere whose radius is about 0.4 of its atom's shortest bond, so a change in that bond at the face changes the value by that alone.", "The slab's two sides differ, so its energy and stress are their means, and any pair of numbers is in the order of the terminations.", "The slab is bare and stoichiometric. A learned potential (PET-OMat) chose its cut and starting positions, from which r²SCAN relaxed it, with its middle held. A reconstruction may have been missed, and no other thickness was tried.", "The remaining notes are on the crystal's structure and ground state.", "r²SCAN puts the magnetic metals Cr, Fe and Co too low in energy beside many of their compounds, so one that has been made can seem unstable, most of all where that element is among its competing phases.", "r²SCAN can give a metal moments that are too large, or that the real one lacks, and can choose the wrong order."], "caution": "Some of these results are doubtful; see the notes after them.", "structure": {"cell": {"a": 4.127, "b": 12.406, "c": 5.673}, "sites": [["Cr", "4i", 0, 0.1611, 0], ["Fe", "4k", 0, 0, 0.2435], ["Fe", "8n", 0, 0.3288, 0.2361], ["Al", "2b", 0.5, 0, 0], ["Al", "2c", 0.5, 0, 0.5], ["Al", "4j", 0, 0.1653, 0.5]], "relaxed_in": "r²SCAN", "starting_structure": "a calculated one from the Alexandria database", "slab": {"atoms": 72, "thickness_A": 12.6, "surface_cell": {"a": 8.25, "b": 8.61, "gamma": 102.6}}}, "values": {"mean_surface_energy_J_per_m2": 2.4, "work_function_eV": [4.3, 4.49], "mean_tensile_surface_stress_averaged_over_directions_N_per_m": 0.9, "outer_atoms_move_out_from_slab_middle_A": [{"Fe": -0.1}, {"Al": -0.06}], "moment_within_spheres_of_topmost_atoms_μB": [{"Fe": 2.97, "Cr": 2.19}, {"Fe": 2.78, "Cr": 1.18}], "their_moment_within_spheres_in_the_crystal_μB": [{"Fe": 2.33, "Cr": 0.57}, {"Fe": 2.33, "Cr": 0.57}]}, "ground_state": {"method": "r²SCAN", "program": "dft", "energy_above_hull_meV_per_atom": 165, "magnetic_order": "antiferromagnetic"}, "notes_on_the_results": {"notes": ["The slab was started in the crystal's magnetic order, and no other was tried, but the spins of some Cr atoms near a face turned over.", "The cut breaks 34.6 Fe–Al (2.48 to 2.60 Å), 20.2 Fe–Fe (2.76 to 2.99 Å), 11.5 Cr–Al (2.84 to 2.91 Å), 5.8 Al–Al (2.84 to 2.88 Å) and 5.8 Cr–Fe (2.43 Å) bonds per nm², for the two new faces together.", "Another cut of this face gives 2.37 J/m², as the mean of its two sides.", "Another cut of this face gives 2.35 J/m², as the mean of its two sides.", "Another cut of this face gives 2.37 J/m².", "The remaining notes are on the crystal's structure and ground state.", "In its magnetic order, a distortion strains the crystal by up to 1.5% and shifts atoms by up to 0.02 Å, which is averaged out in the structure that is given."]}, "run_times": {"this_property": ["The learned potential PET-OMat, first guess at the structure, which DFT may not use (24 atoms): 9 s on 4 vCPUs (Intel Xeon).", "The learned potential PET-OMat, screening and relaxations of candidate slabs, 4 runs: from 70 s (at most 96 atoms, 1 face) to 4.4 min (at most 96 atoms, 11 faces) on 16 vCPUs (AMD EPYC), summing to 8.9 min.", "r²SCAN relaxation in a fixed cell, 6 runs (spin-polarised, cell with vacuum): from 2.4 min (48 atoms, 30 k-points, 5 steps) to 55 min (72 atoms, 25 k-points, 23 steps) on 16 vCPUs (Intel Xeon), summing to 2.8 h.", "r²SCAN single point, 9 runs (spin-polarised): from 57 s (24 atoms, 756 k-points) to 27 min (72 atoms, 49 k-points, cell with vacuum) on 16 vCPUs (Intel Xeon), summing to 68 min.", "Together these used 66 vCPU-hours.", "These runs were for 6 cuts of its faces together."]}}